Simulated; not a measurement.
{"formula": "ScB2C2", "space_group": "Pbam", "property": "Seebeck coefficient against doping and temperature", "of": {"carriers": "electrons"}, "method": {"name": "Boltzmann equation at a constant relaxation time, on HSE06's bands with spin–orbit coupling, as our own script fitted them to its levels and r²SCAN's", "program": "The DFT code and BoltzTraP2 26.3.1", "known_error": "In our tests on five undoped semimetals at 300 K, it had the wrong sign in two, and missed the measured coefficients by 8 to 79 μV/K, while it gave another, Fe₂VAl, a false gap of about 1 eV. In later tests with the DFT code on ScAs and WSi₂, whose bands overlap by over 1 eV, it had the right signs, and missed their small coefficients by up to 7 μV/K. Our only test on a doped crystal whose bands overlap by over 0.1 eV in r²SCAN was Cu₃SbSe₄, which is really a semiconductor, and there it missed measured coefficients by up to 370 μV/K."}, "notes": ["Each mass is that of one parabolic band with as many electrons and the same conductivity or Seebeck coefficient. Those are of the electrons alone, and count the undoped crystal's own among them. The Seebeck mass is null where no such band was found.", "The values without an axis are for grains of all orientations side by side.", "While one sign of carrier conducts, the coefficient depends on how the relaxation time changes with energy, and not on its length. The second set of values has scattering in proportion to the density of states, which in doped crystals missed measurements by more, nearly always falling short, and sometimes had the wrong sign. Among undoped semimetals it had the measured sign in CoSi, NbP, NbAs, TaAs and ScAs, but on r²SCAN's bands not in Fe₂VAl.", "Doping only moves the Fermi level in the static crystal's bands, which is crude at 10²¹ per cm³. Phonon drag and polarons are left out, and whether the crystal can be so doped or so heated isn't calculated."], "caution": "Some of these results are doubtful; see the notes after them.", "structure": {"cell": {"a": 5.266, "b": 10.171, "c": 3.446}, "sites": [["Sc", "4g", 0.1384, 0.1484, 0], ["B", "4h", 0.0131, 0.6888, 0.5], ["B", "4h", 0.1439, 0.9646, 0.5], ["C", "4h", 0.1074, 0.5447, 0.5], ["C", "4h", 0.2026, 0.8091, 0.5]], "relaxed_in": "r²SCAN", "starting_structure": "a calculated one from the Materials Project"}, "values": {"seebeck_coefficient_microvolt_per_K": null}, "ground_state": {"method": "r²SCAN", "program": "dft", "energy_above_hull_meV_per_atom": 4, "magnetic_order": "none"}, "notes_on_the_results": {"notes": ["The interpolation misses further points by about 21 meV, which is more than our check allows. So the figures are only a guide, and aren't counted as this crystal's values.", "The bands are r²SCAN's, corrected by a fit to HSE06's own levels at 54 k-points. Near the edges the fit misses a point that is left out of it by about 17 meV, on average.", "The bands have an overlap of 2.43 eV, against an overlap of 1.99 eV in r²SCAN with spin–orbit coupling. A narrow gap or an overlap can change much with the method, and these results with it. HSE06 was made self-consistent on a thin k-mesh, which can widen a narrow gap by about 0.05 eV.", "Within 0.3 eV of their bottom, the conduction bands have minima at the zone-boundary point k = (0, 0.5, 0.5) (one valley, shared by 2 bands). Here k is in the reciprocal axes of the conventional cell. Near the valence band's top the fit misses one of HSE06's own levels by 42 meV. Valleys with a barrier of under 15 meV between them count as one.", "BoltzTraP2 interpolated the bands from 816 k-points that symmetry leaves distinct, and misses further points in and around the overlap by about 21 meV.", "If the real crystal has a gap, even HSE06 may leave it too narrow or closed, since the structure was relaxed without one, which can move the bonds that set it.", "The undoped crystal's own electrons and holes change the coefficient by 10 μV/K or more up to 10²¹ per cm³ at 300 K, up to 10²¹ at 600 K and up to 10²¹ at 900 K, and the second set's often at heavier doping and lower temperature too. Those values hang on the overlap, and on giving electrons and holes the same relaxation time.", "The undoped values hang on the overlap, and the coefficient above all on the assumption that electrons and holes have the same relaxation time. At 900 K the two sets disagree even in its sign, so the bands alone don't settle it.", "The highest power factor is sought among the dopings of 10¹⁷ to 10²¹ per cm³ that give the coefficient the carriers' own sign, and leave the Fermi level within 0.5 eV of the overlap. At 300, 600 and 900 K it is still rising at one of those limits. At 300, 600 and 900 K its coefficient is under 100 μV/K in size, so the carriers' own conduction of heat would leave a poor thermoelectric."]}, "run_times": {"this_property": ["r²SCAN+SOC single point with band energies, 12 runs (20 atoms, 270 k-points): from 21 s (bands at 11 k-points) to 49 s (bands at 129 k-points) on 16 vCPUs (AMD EPYC), summing to 7.2 min.", "Gaussian-process model of a hybrid's correction to the bands, 4 runs: 2 s each on 4 vCPUs (AMD EPYC), summing to 8 s.", "HSE06+SOC single point with band energies, 3 runs (20 atoms, 30 k-points, light settings): from 9.0 min (bands at 12 k-points) to 12 min (bands at 18 k-points) on 16 vCPUs (AMD EPYC), summing to 31 min.", "BoltzTraP2, band interpolation and Boltzmann transport (20 atoms, 16 bands, 816 irreducible k-points): 28 s on 4 vCPUs (AMD EPYC).", "BoltzTraP2, band interpolation and search for valleys (20 atoms, 16 bands, 816 irreducible k-points): 22 s on 4 vCPUs (AMD EPYC).", "Together these used 10 vCPU-hours."]}}